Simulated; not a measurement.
{"formula": "KCrF3", "space_group": "P4/mmm", "property": "magnetic ground state among collinear orders", "method": {"name": "r²SCAN+U (U = 1 eV on Cr)", "program": "dft", "known_error": "On oxides and halides with a U in our tests, it told rightly whether a magnet has a net moment or is an antiferromagnet in 158 of 184, missed measured ordered moments by 0.3 μB on average, and gave an order to 10 of 11 that really have none. Its competing phases and elements may have used any of our builds. Put on one zero, their energies agreed within 0.13 meV per atom in nine of ten, but about one magnetic run in fifty ended in another state."}, "notes": ["The moments are spins alone, and a site's is that within a sphere whose radius is about 0.4 of its atom's shortest bond.", "A measured crystal that otherwise matches it is reported with a distortion to a lower symmetry, which the calculated one lacks.", "In our tests on five chlorides and bromides, the gap in r²SCAN with a U was up to 1.5 eV too narrow. We have tested no fluoride, whose gap may be several eV too narrow."], "caution": "Some of these results are doubtful; see the notes after them.", "values": {"magnetic_order": "antiferromagnetic", "kind_of_order_is_decided_in_this_method": true, "net_moment_μB_per_formula_unit": 0.0, "site_moments_μB": {"Cr": [3.12, -3.12]}, "list_of_orders": [{"order": "the ground state's order (spins opposed in all of the Cr–Cr pairs at 4.01 Å and all at 4.53 Å)", "energy_meV_per_magnetic_atom": -17.6}, {"order": "spins opposed in half of the Cr–Cr pairs at 4.01 Å and all at 4.53 Å", "energy_meV_per_magnetic_atom": -16.2}, {"order": "spins opposed in none of the Cr–Cr pairs at 4.01 Å and all at 4.53 Å", "energy_meV_per_magnetic_atom": -13.3}, {"order": "spins opposed in half of the Cr–Cr pairs at 4.01 Å and none at 4.53 Å", "energy_meV_per_magnetic_atom": -1.0}, {"order": "parallel spins", "energy_meV_per_magnetic_atom": 0}]}, "structure": {"cell": {"a": 3.988, "c": 4.566}, "sites": [["K", "1a", 0, 0, 0], ["Cr", "1d", 0.5, 0.5, 0.5], ["F", "1c", 0.5, 0.5, 0], ["F", "2e", 0, 0.5, 0.5]], "relaxed_in": "r²SCAN+U (U = 1 eV on Cr)", "starting_structure": "a calculated one from the Materials Project"}, "ground_state": {"method": "r²SCAN+U", "program": "dft", "energy_above_hull_meV_per_atom": 76}, "notes_on_the_results": {"notes": ["By their coarse meshes of k-points, the list's energies can be several meV off.", "Another structure of this formula, a measured one (COD 4124106) in space group C2/m, lies 33 meV per atom below the crystal.", "The lowest calculated mixture of competing phases rests on the fitted energy of Cr, with which that metal's compounds are usually off by 0.1 eV for each of its atoms, and seldom by over 0.3. Alloys and other metal-rich compounds of Cr are left out in r²SCAN+U, and one of them might lower the mixture.", "Spins are opposed in all of the Cr–Cr pairs at 3.99 Å and in all at 4.57 Å. The spins form alternating (111) layers, 2.4 Å apart. The pairs that F bridges at over 140° are Cr–F–Cr at 3.99 Å (180°) and 4.57 Å (180°), all opposed.", "This is the lowest state found from six collinear starts. The list's distances and energies, per Cr, are from rougher runs with fewer k-points, on the structure relaxed from parallel spins. With the two compared states relaxed and with the full k-points, this state lies 20 meV per Cr below parallel spins. In rougher runs, whose k-points may differ, another magnetic order lies only 1.5 meV per Cr above the one that is given, and has a gap in r²SCAN+U that is about 0.4 eV narrower. The list leaves out further states, from +0.3 up. In the list, the state at 0 is a metal.", "The electrons with a U may settle in several states, and this is the lowest that a search found in this cell."]}}